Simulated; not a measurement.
{"formula": "Li4Ca2MgSi2N6", "space_group": "C2/m", "property": "Bader charges", "method": {"name": "r²SCAN, with Bader's analysis of the density", "program": "our DFT code", "known_error": "In our tests on over 100 crystals, our DFT code's and VASP's mean charges of an element differed by 0.01 e in the median, and by about 0.3 e at most, in perchlorates, where our DFT code's match a calculation with all the electrons."}, "notes": ["A Bader charge is not an oxidation state: in a salt it's usually smaller, and in an alloy it also counts how the atoms share the space.", "Our own script averages the atoms' charges, and gives any maximum of the density on a bond between two like atoms of a non-metal or metalloid to those atoms.", "The remaining notes are on the crystal's structure and ground state.", "The gap in r²SCAN is typically 20 to 30% too narrow, by our tests."], "structure": {"cell": {"a": 5.876, "b": 9.774, "c": 5.597, "beta": 94.88}, "sites": [["Li", "8j", 0.1611, 0.1711, 0.6244], ["Ca", "4g", 0, 0.3221, 0], ["Mg", "2a", 0, 0, 0], ["Si", "4i", 0.3213, 0, 0.3674], ["N", "4i", 0.378, 0, 0.6873], ["N", "8j", 0.1776, 0.1442, 0.2521]], "relaxed_in": "r²SCAN", "starting_structure": "a calculated one from the Materials Project"}, "values": {"mean_charges_e": {"Li": 0.86, "Ca": 1.45, "Mg": 1.69, "Si": 3.09, "N": -2.37}, "mean_basin_volumes_Å3": {"Li": 3.1, "Ca": 11.5, "Mg": 5.5, "Si": 3.5, "N": 18.7}}, "ground_state": {"method": "r²SCAN", "program": "our DFT code", "energy_above_hull_meV_per_atom": 0, "magnetic_order": "none"}, "run_times": {"this_property": ["Our DFT code, r²SCAN single point with Bader charges (15 atoms, 240 k-points): 16 s on 4 vCPUs (AMD EPYC)."]}}